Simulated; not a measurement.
{"formula": "Rb3CoF6", "space_group": "C2/m", "property": "phonon spectrum", "method": {"name": "harmonic phonons by finite displacements in r²SCAN+U", "program": "Our DFT code for the forces and phonopy 4.13 for the interpolation, with our own scripts for the force constants and sums", "known_error": "In our tests of r²SCAN, 11 of 136 crystals with a measured structure had an imaginary mode, and in 7 crystals whose lowest mode was at 20i to 73i cm⁻¹, VASP's lay within 9 cm⁻¹ of it."}, "notes": ["The force constants are from frozen waves at 6 distinct wavevectors, on a superlattice that is at least 12 Å across.", "The LO–TO splitting is from Born charges and ε∞ found by perturbation theory in our DFT code with PBEsol+U, on the crystal as relaxed in PBEsol+U, with a U of 3.32 eV on Co, so the longitudinal modes and the highest frequency are less sure than the rest.", "The optical frequencies at Γ are without the shift of the longitudinal modes.", "The zone's boundary is listed only where a wave doubles the cell.", "The dispersion's lines are in the reciprocal axes of the conventional cell, and run from Γ up to the wave that doubles the primitive cell. A point with * is interpolated, which is least sure for the lowest branches, and can make a real mode imaginary. At ζ = 0 the longitudinal modes have their shift for that direction.", "A negative frequency is an imaginary one.", "Wavevectors q are in the reciprocal axes of the conventional cell.", "The remaining notes are on the crystal's structure and ground state.", "In our tests on five chlorides and bromides, the gap in r²SCAN with a U was up to 1.5 eV too narrow. We have tested no fluoride, whose gap may be several eV too narrow.", "r²SCAN+U can choose the wrong magnetic order, or give one to a crystal that really has none.", "With a U, an order of the d orbitals can distort a crystal far more than it really does."], "caution": "Some of these results are doubtful; see the notes after them.", "values": {"has_imaginary_modes": true, "most_imaginary_frequency_cm-1": -37, "most_imaginary_at": "q = (0, 0, 1/2)", "highest_frequency_cm-1": 536, "optical_frequencies_at_gamma_cm-1": [30, 54, 74, 74, 82, 88, 90, 95, 106, 107, 112, 140, 150, 169, 178, 178, 232, 235, 255, 266, 272, 280, 372, 430, 463, 477, 517], "highest_longitudinal_frequency_at_gamma_cm-1": 536, "frequencies_at_zone_boundary_cm-1": {"q = (0, 0, 1/2)": [-37, -28, 44, 48, 48, 62, 70, 75, 90, 91, 104, 105, 119, 127, 132, 150, 168, 183, 184, 230, 242, 257, 267, 273, 294, 374, 446, 479, 510, 516], "q = (1, 0, 1/2)": [-26, 25, 26, 58, 62, 68, 70, 79, 84, 104, 109, 109, 115, 124, 126, 132, 150, 172, 181, 231, 235, 266, 267, 280, 292, 372, 436, 482, 516, 516], "q = (1/2, 1/2, 0)": [-26, 21, 48, 53, 56, 56, 73, 86, 93, 102, 111, 114, 117, 121, 127, 156, 172, 182, 185, 229, 239, 262, 272, 275, 285, 369, 442, 463, 515, 527], "q = (1, 0, 0)": [-23, 30, 39, 49, 50, 60, 66, 72, 74, 94, 99, 112, 122, 122, 124, 141, 158, 175, 187, 228, 228, 270, 273, 276, 297, 400, 446, 475, 480, 517], "q = (1/2, 1/2, 1/2)": [40, 42, 46, 48, 54, 56, 63, 68, 74, 81, 103, 113, 117, 128, 136, 158, 175, 184, 215, 246, 251, 273, 282, 289, 292, 385, 434, 464, 494, 515]}, "dispersion_cm-1": {"(ζ, 0, 0)": {"ζ = 0": [0, 0, 0, 30, 54, 73, 74, 88, 90, 90, 96, 106, 107, 132, 150, 157, 169, 179, 179, 232, 235, 255, 266, 274, 286, 372, 459, 477, 496, 517], "ζ = 1/2*": [-10, 24, 32, 53, 54, 59, 64, 77, 84, 89, 96, 110, 125, 128, 143, 144, 158, 175, 183, 230, 232, 264, 268, 275, 291, 378, 461, 479, 486, 517], "ζ = 1": [-23, 30, 39, 49, 50, 60, 66, 72, 74, 94, 99, 112, 122, 122, 124, 141, 158, 175, 187, 228, 228, 270, 273, 276, 297, 400, 446, 475, 480, 517]}, "(0, ζ, 0)": {"ζ = 0": [0, 0, 0, 30, 54, 73, 82, 86, 88, 90, 95, 106, 112, 136, 140, 164, 169, 178, 179, 232, 235, 255, 272, 275, 280, 372, 430, 463, 517, 536], "ζ = 1/2*": [-13, 26, 33, 36, 56, 68, 75, 79, 91, 101, 108, 118, 121, 124, 127, 156, 172, 183, 185, 227, 239, 254, 272, 282, 285, 378, 437, 463, 515, 526], "ζ = 1": [-23, 30, 39, 49, 50, 60, 66, 72, 74, 94, 99, 112, 122, 122, 124, 141, 158, 175, 187, 228, 228, 270, 273, 276, 297, 400, 446, 475, 480, 517]}, "(0, 0, ζ)": {"ζ = 0": [0, 0, 0, 30, 54, 73, 74, 82, 88, 90, 100, 106, 107, 112, 150, 168, 169, 179, 184, 232, 235, 255, 266, 273, 289, 372, 444, 477, 510, 517], "ζ = 1/4*": [-29, 27, 36, 47, 54, 60, 73, 77, 85, 85, 90, 108, 109, 124, 150, 158, 168, 181, 183, 232, 238, 256, 267, 273, 292, 373, 445, 478, 510, 517], "ζ = 1/2": [-37, -28, 44, 48, 48, 62, 70, 75, 90, 91, 104, 105, 119, 127, 132, 150, 168, 183, 184, 230, 242, 257, 267, 273, 294, 374, 446, 479, 510, 516]}}, "density_of_states": {"bin_width_cm-1": 40, "percent_of_modes": [7, 17, 16, 11, 8, 6, 10, 6, 0, 3, 1, 5, 7, 1], "percent_imaginary": 2.1}, "mean_frequency_cm-1": null, "zero_point_energy_meV_per_atom": null, "vibrational_entropy_J_per_K_mol_atoms": null, "isochoric_heat_capacity_J_per_K_mol_atoms": null}, "structure": {"cell": {"a": 10.782, "b": 6.225, "c": 6.488, "beta": 123.04}, "sites": [["Rb", "2a", 0, 0, 0], ["Rb", "4i", 0.2416, 0, 0.7348], ["Co", "2d", 0, 0.5, 0.5], ["F", "4i", 0.2958, 0, 0.2163], ["F", "8j", 0.0475, 0.2803, 0.3483]], "relaxed_in": "r²SCAN+U (U = 2.3 eV on Co)", "starting_structure": "a calculated one from the Materials Cloud three-dimensional crystals database, as copied in the data set Massive Atomic Diversity"}, "ground_state": {"method": "r²SCAN+U", "program": "our DFT code", "energy_above_hull_meV_per_atom": 0, "magnetic_order": "antiferromagnetic"}, "notes_on_the_results": {"notes": ["There are imaginary modes at 4 of the 6 wavevectors that were calculated. The lowest calculated mode is 37i cm⁻¹ at q = (0, 0, 1/2). It has 58% of its kinetic energy on F and 42% on Rb. F moves furthest. So the crystal would distort at 0 K, unless zero-point motion prevents it. Heat can make such a structure stable, which harmonic phonons can't show.", "The sums over the modes don't count as values, since they need every mode to be real. With every imaginary mode, which is 2.1% of all, taken as a real one of the same size, the sums over the zone give a mean frequency of 192 cm⁻¹, a zero-point energy of 35.6 meV per atom, and at 298 K an entropy of 36.5 and a heat capacity of 22.6 J/(K·mol of atoms). The lowest gap in the spectrum runs from 298 to 369 cm⁻¹.", "The forces are those of its calculated antiferromagnetic order at 0 K.", "Its d or f orbitals are ordered, and how its modes split depends on which of their states the search found.", "The remaining notes are on the crystal's structure and ground state.", "The crystal's relaxation began in space group Fm-3m with 10 atoms in the primitive cell, and didn't keep that symmetry."]}, "run_times": {"this_property": ["Our DFT code, r²SCAN+U single point, 85 runs (spin-polarised): from 13 s to 71 s (both of those: 20 atoms, 64 k-points) on 16 vCPUs, summing to 65 min.", "Our DFT code, PBEsol+U single point, 4 runs (20 atoms, spin-polarised): from 10 s (15 k-points, light settings) to 20 s (30 k-points) on 4 vCPUs (AMD EPYC), summing to 60 s.", "Our DFT code, PBEsol+U single point (20 atoms, 108 k-points, spin-polarised): 12 s on 16 vCPUs (AMD EPYC).", "Our DFT code, PBEsol+U search for the lowest filling of the orbitals, 2 runs (20 atoms, spin-polarised, light settings): 18 s (15 k-points) and 62 s (9 k-points) on 4 vCPUs (AMD EPYC).", "Our DFT code, PBEsol+U relaxation (20 atoms, 30 k-points, spin-polarised, 6 steps): 14 s on 16 vCPUs (AMD EPYC).", "Our DFT code, PBEsol+U single point with band energies, 2 runs (20 atoms, 108 k-points, spin-polarised): 15 s (bands at 21 k-points) and 28 s (bands at 63 k-points) on 16 vCPUs (AMD EPYC).", "Our DFT code, PBEsol+U DFPT permittivity and Born charges with their ground state (20 atoms, 48 k-points, further k-points of its own for the field's response, spin-polarised): 1.7 min on 16 vCPUs (AMD EPYC).", "phonopy, phonon spectrum and thermal properties from given force constants (10 atoms): 3 s on 4 vCPUs (AMD EPYC).", "phonopy, phonon density of states from given force constants (10 atoms): 2 s on 4 vCPUs (AMD EPYC).", "phonopy, phonon dispersion from given force constants (10 atoms): 1 s on 4 vCPUs (AMD EPYC).", "Together these used 18 vCPU-hours."]}}